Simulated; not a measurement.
{"formula": "SrMg2CoH8", "space_group": "P-3m1", "property": "electric field gradients and quadrupole couplings", "method": {"name": "r²SCAN", "program": "dft", "known_error": "In our tests on 74 crystals, none a known magnet or with a U, 83 quadrupole couplings lay typically 10% from the measured ones, but small ones can be far off, and in four salts with nearly degenerate d orbitals Fe's Mössbauer splittings were mostly 1.6 to 3 times too large."}, "notes": ["The gradients are for atoms at rest. Vzz is the tensor's principal value of largest size. A coupling is the size of eQVzz/h, for the isotope's tabulated quadrupole moment Q (Stone, IAEA, INDC(NDS)-0833, 2021). A site's number counts its element's sites in the structure's order.", "The gradients are those of the magnetic state, whose order, uneven filling of the orbitals or slight distortion can give a site a gradient or an asymmetry that the structure's symmetry forbids. Where it makes a site's atoms differ, the largest is given. An NQR line leaves out the hyperfine field of that order, which would split it.", "Our tests had no ²H."], "caution": "Some of these results are doubtful; see the notes after them.", "structure": {"cell": {"a": 4.432, "c": 6.651}, "sites": [["Sr", "1a", 0, 0, 0], ["Mg", "2d", "1/3", "2/3", 0.3748], ["Co", "1b", 0, 0, 0.5], ["H", "2d", "1/3", "2/3", 0.0919], ["H", "6i", 0.1631, 0.8369, 0.6409]], "relaxed_in": "r²SCAN", "starting_structure": "a calculated one, made by putting other elements into a structure from the Materials Project or the Crystallography Open Database and relaxing it with the learned potential PET-OMat"}, "values": {"sites": {"Sr": {"Vzz_1e21_V_per_m2": -0.52, "asymmetry": 0.0, "isotope": "87Sr", "quadrupole_coupling_size_MHz": 3.81, "highest_NQR_line_MHz": 0.636}, "Mg": {"Vzz_1e21_V_per_m2": -0.89, "asymmetry": 0.0, "isotope": "25Mg", "quadrupole_coupling_size_MHz": 4.28, "highest_NQR_line_MHz": 1.28}, "Co": {"Vzz_1e21_V_per_m2": -1.15, "asymmetry": 0.0, "Vzz_axis": "along c", "isotope": "59Co", "quadrupole_coupling_size_MHz": 11.7, "highest_NQR_line_MHz": 2.51}, "H1": {"Vzz_1e21_V_per_m2": 0.27, "asymmetry": 0.0, "isotope": "2H", "quadrupole_coupling_size_MHz": 0.019, "highest_NQR_line_MHz": 0.014}, "H2": {"Vzz_1e21_V_per_m2": 0.69, "asymmetry": 0.09, "isotope": "2H", "quadrupole_coupling_size_MHz": 0.047, "highest_NQR_line_MHz": 0.037}}}, "ground_state": {"method": "r²SCAN", "program": "dft", "energy_above_hull_meV_per_atom": 4, "magnetic_order": "antiferromagnetic"}, "notes_on_the_results": {"notes": ["At Co, a coarser mesh of k-points changes the gradient by 16%.", "By Löwdin's projections, Co's d orbitals hold 8.08 electrons, and dxy + dx²−y² − (dxz + dyz)/2 − dz² is +0.01, with z along the axis of Vzz. These counts move charge from anions to cations, so they compare only between sites with like neighbours, and to about 0.03 electron. A positive imbalance makes Vzz more positive, but uneven p orbitals, which aren't counted, often outweigh it.", "At Sr, Mg, H1 and H2, a coarser mesh of k-points may change the gradient by up to a quarter, or by 0.04 × 10²¹ V/m² where it is small.", "The remaining notes are on the crystal's structure and ground state.", "DFT often gives a metal weak moments that the real one lacks, so this one's may not be real.", "The ground state's Fermi level lies about 1.0 eV above a gap of about 2.1 eV, with 2 electrons between them for every 24 atoms."]}, "run_times": {"this_property": ["r²SCAN single point with electric field gradients, 2 runs (24 atoms, spin-polarised): 15 s (484 k-points) and 36 s (980 k-points) on 16 vCPUs (Intel Xeon).", "r²SCAN single point, 2 runs (24 atoms, 484 k-points, spin-polarised): 25 to 33 s each on 16 vCPUs (Intel Xeon).", "Together these used 29 vCPU-minutes."]}}